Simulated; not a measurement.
{"formula": "CoB4O7", "space_group": "Cmcm", "property": "relaxed structure and formation energy", "method": {"name": "r²SCAN+U (U = 2.3 eV on Co)", "program": "dft", "known_error": "On oxides and halides with a U in our tests, it missed measured formation enthalpies by 0.03 eV per atom and volumes by 1% on average. Its competing phases and elements may have used any of our builds. Put on one zero, their energies agreed within 0.13 meV per atom in nine of ten, but about one magnetic run in fifty ended in another state."}, "notes": ["A learned potential took the relaxation's first steps, and DFT finished it. No distortion of lower symmetry was looked for, except any that an order of spins or orbitals brings, so the crystal may be unstable against one.", "The hull is built from a list of measured and predicted phases of these elements, in the same method. Most of those were relaxed by a learned potential and then loosely by DFT, which in a few left the potential's cell as it was.", "The energies of the metals with a U, and of O₂, F₂ and Cl₂, each have a shift that is fitted to measured formation enthalpies.", "A label such as B1 counts that element's sites, in the structure's order.", "The formation energy is relative to Co's fitted energy, α-rhombohedral B and O₂'s fitted energy.", "A real form can lie above another if it is made at high pressure or temperature. DFT can also misrank two forms, as r²SCAN puts rutile above anatase, and hcp Co above bcc.", "Its gap is called direct or indirect in the zone of the magnetic cell, which is twice as large as the crystal's primitive cell and folds its bands.", "In our tests on oxides, the gap in r²SCAN with a U missed measured ones by 0.5 eV on average, and was about as often too wide as too narrow.", "r²SCAN+U can choose the wrong magnetic order, or give one to a crystal that really has none."], "caution": "Some of these results are doubtful; see the notes after them.", "values": {"formation_energy_eV_per_atom": -2.433, "energy_above_hull_meV_per_atom": 24, "band_gap_eV": 3.97, "gap_is_direct": false, "least_direct_gap_eV": 4.01, "density_g_per_cm3": 3.91, "volume_Å3_per_atom": 7.58, "magnetic_order": "antiferromagnetic", "kind_of_order_is_decided_in_this_method": true, "net_moment_μB_per_formula_unit": 0.0, "dimensions_of_bonding": 3, "is_polar": false, "nearest_neighbours_Å": {"B–O": 1.43, "Co–O": 2.04}, "neighbours": {"Co": "5 O (4 at 2.04 and 1 at 2.08 Å) [CoO₅ square pyramid; 2 more O at 2.79 Å]", "B1": "4 O (2 at 1.44 and 2 at 1.55 Å)", "B2": "4 O (2 at 1.43, 1 at 1.47 and 1 at 1.56 Å)", "O1": "2 B at 1.47 Å (120° apart) and 1 Co at 2.08 Å", "O2": "3 B (2 at 1.55 and 1 at 1.56 Å)", "O3": "2 B at 1.43 and 1.44 Å (125° apart) and 1 Co at 2.04 Å"}, "lowest_mixture_of_other_formulas": [{"formula": "B2O3", "space_group": "P3_121", "share_of_atoms": 0.521, "formation_energy_eV_per_atom": -2.632, "structure_is_from": "the Materials Project"}, {"formula": "Co4B6O13", "space_group": "I-43m", "share_of_atoms": 0.479, "formation_energy_eV_per_atom": -2.239, "structure_is_from": "the Materials Project"}], "energy_above_that_mixture_meV_per_atom": 11}, "structure": {"cell": {"a": 10.859, "b": 6.474, "c": 5.174}, "sites": [["Co", "4c", 0, 0.2421, 0.25], ["B", "8e", 0.2966, 0, 0], ["B", "8g", 0.1172, 0.808, 0.25], ["O", "4c", 0, 0.9208, 0.25], ["O", "8g", 0.22, 0.9756, 0.25], ["O", "16h", 0.1287, 0.3172, 0.5225]], "relaxed_in": "r²SCAN+U (U = 2.3 eV on Co)", "before_relaxation": {"source": "a calculated one from the Materials Project", "space_group": "Cmcm", "cell": {"a": 10.941, "b": 6.53, "c": 5.216}, "sites": [["Co", "4c", 0, 0.2419, 0.25], ["B", "8e", 0.297, 0, 0], ["B", "8g", 0.1171, 0.8078, 0.25], ["O", "4c", 0, 0.921, 0.25], ["O", "8g", 0.2203, 0.9752, 0.25], ["O", "16h", 0.1283, 0.3174, 0.5227]]}}, "notes_on_the_results": {"notes": ["Through its 5 O, Co shares corners with 10 B. Through its 4 O, B1 shares corners with 2 Co and 6 B (B–O–B 114 to 125°). Through its 4 O, B2 shares corners with 3 Co and 5 B (B–O–B 117 to 125°).", "The crystal lies 24 meV per atom above another structure of this formula, one from the Materials Project in space group Pbca. That structure has a formation energy of −2.457 eV per atom and 10.1 Å³ per atom, and is listed with 96 atoms in its primitive cell. On its own mesh of k-points, that structure's gap is 4.1 eV in r²SCAN+U (a full calculation may find another magnetic order, and a gap that differs by about 1 eV).", "The relaxed crystal is itself among the listed phases, one from the Materials Project, and the Materials Project or the COD lists a sample in its space group.", "Occupations of the d shells' natural orbitals, out of 1 for each spin, with U = 2.3 eV on Co: Co, majority 1.00 × 4, 0.99 and minority 1.00, 0.99, 0.12, 0.07, 0.05.", "The electrons with a U may settle in several states, and this is the lowest that a search found in this cell."]}, "run_times": {"relaxation_and_ground_state": ["The learned potential PET-OMat, first guess at the structure, which DFT may not use (24 atoms): 9 s on 4 vCPUs (AMD EPYC).", "r²SCAN+U single point, 8 runs (24 atoms): from 7 s (75 k-points, light settings) to 18 s (75 k-points, spin-polarised, light settings) on 4 vCPUs (AMD EPYC), summing to 1.8 min.", "r²SCAN+U single point, 13 runs (spin-polarised): from 8 s (48 atoms, 18 k-points, light settings) to 40 s (48 atoms, 128 k-points) on 16 vCPUs (AMD EPYC), summing to 3.1 min.", "r²SCAN+U search for the lowest filling of the orbitals, 2 runs (spin-polarised, light settings): 20 s (48 atoms, 12 k-points) and 47 s (24 atoms, 3×3×3 k-mesh) on 4 vCPUs (AMD EPYC).", "r²SCAN+U relaxation (24 atoms, 75 k-points, spin-polarised, 6 steps): 14 s on 16 vCPUs (AMD EPYC).", "r²SCAN+U single point with band energies, 3 runs (48 atoms, 128 k-points, spin-polarised): from 39 s (bands at 30 k-points) to 57 s (bands at 74 k-points) on 16 vCPUs (AMD EPYC), summing to 2.3 min.", "Together these used 1.7 vCPU-hours."]}}